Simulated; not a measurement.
{"formula": "Li2TaNbO6", "space_group": "R3", "property": "point defect", "of": {"defect": "Nb vacancy"}, "method": {"name": "r²SCAN supercell at one k-point, searched from several starting structures in PBEsol, relaxed in VASP, given its energies by single points in our DFT code, corrected for its size, and set against HSE06's band edges, with VASP's changes of energy in a larger supercell of 190 atoms", "program": "VASP 6.6.1 for the supercells' structures, with our DFT code for their energies, our DFT code for the band edges and the permittivity, and pydefect 0.10.1 for the correction", "known_error": "This sort of defect wasn't checked systematically, but donors' levels deeper than 0.1 eV were 0.4 eV from measured ones on average, and anion vacancies' 0.6 eV; formation energies were 0.5 eV off for Schottky and Frenkel pairs, nearly all in halides, and a like calculation of neutral oxygen vacancies was 0.8 eV off; those tests had no larger supercell. All those tests but the oxygen vacancies' had VASP's energies for the supercells, and not our DFT code's. The cells weren't relaxed again in our DFT code, which would usually change the energies only slightly."}, "notes": ["Charges from +3 to −5 were calculated, in a supercell of 80 atoms whose images lie 10.3 Å apart. There, at one mean-value k-point, away from Γ, VASP relaxed 76 defect structures with PBEsol, and then, with r²SCAN, the best at each charge that the defect held. A relaxation stops, often at its first step in the second functional, once it is predicted to gain under 4 meV more in the first or 8 meV in the second, and that gain is counted. One that runs out of steps may have up to 50 meV left. The size correction (after Kumagai and Oba) uses a static permittivity of 29 to 41 by axis.", "The remaining notes are on the crystal's structure and ground state.", "In a wide-gap oxide of Ti, V, Nb, Ta, Mo or W, the gap in r²SCAN is typically 0 to 15% below the measured edge of absorption, by our tests."], "caution": "Some of these results are doubtful; see the notes after them.", "values": {"host_band_gap_eV": 5.1, "stable_charges": [3, 0, -5], "further_charges_may_be_stable": true, "transition_levels": [{"charges": "+3/0", "above_valence_band_eV": 1.51, "below_conduction_band_eV": 3.59}, {"charges": "0/-5", "above_valence_band_eV": 2.35, "below_conduction_band_eV": 2.75}], "formation_energy_with_fermi_level_at_valence_band_top_eV": {"+3": 2.24, "+2": null, "+1": 5.53, "0": null, "-1": null, "-2": null, "-3": null, "-4": null, "-5": null}, "formation_energy_with_fermi_level_in_mid_gap_eV": null, "growth_for_these_energies": {"favours_the_defect": "most", "chemical_potentials_from_elements_at_0_K_eV": {"Nb": -7.71}, "in_equilibrium_with": ["O₂ gas at 1000 K and 1 bar", "solid LiNbO₃ from the Materials Project", "solid Li₃NbO₄ from the Materials Project"]}, "opposite_growth": {"chemical_potentials_from_elements_at_0_K_eV": {"Nb": -1.31}, "in_equilibrium_with": ["solid LiNbO₃ from the Materials Project", "solid LiNb₃O₈ from the Materials Project", "solid LiNbO₂ from the Materials Project"], "adds_to_formation_energy_eV": 6.4}, "unpaired_electrons": {"+3": 2, "0": null, "-5": null}}, "structure": {"cell": {"a": 5.136, "c": 13.84}, "sites": [["Li", "3a", 0, 0, 0], ["Li", "3a", 0, 0, 0.4965], ["Ta", "3a", 0, 0, 0.7152], ["Nb", "3a", 0, 0, 0.2159], ["O", "9b", 0.0456, 0.3437, 0.7814], ["O", "9b", 0.0466, 0.7029, 0.2817]], "relaxed_in": "r²SCAN", "starting_structure": "an ordered model of a disordered alloy, made by putting other elements into a structure from the Materials Project or the Crystallography Open Database and relaxing it with the learned potential PET-OMat"}, "ground_state": {"method": "r²SCAN", "program": "our DFT code", "energy_above_hull_meV_per_atom": 2, "magnetic_order": "none"}, "notes_on_the_results": {"notes": ["Aligned by the mean electrostatic potential, HSE06's valence-band top lies 0.72 eV below r²SCAN's, and its conduction-band bottom 0.34 eV above r²SCAN's, whose gap is 4.03 eV with the supercell's settings. These values leave out spin–orbit coupling, which narrows the ground state's gap by 0.07 eV. Unless it is said below, a deep level stays put while those edges move, so its depth changes by that edge's shift.", "The formation energies and levels are from single points in our DFT code with r²SCAN, at the same k-point, on the structures that VASP relaxed: the perfect cell's and the defect's at charges of +3, +2, +1, 0, −1, −2, −3, −4 and −5. The elements' energies are our DFT code's too, as the chemical potentials are. The structures, the spins, the orbitals that decide which states count, the changes in the larger supercell and the relaxation that follows a capture are VASP's. So are r²SCAN's own gap and band edges above.", "With r²SCAN, VASP also relaxed the states that are stable or nearly so in a larger supercell, of 190 atoms whose images lie 13.7 Å apart, and corrected them likewise. That changed their energies by +0.12 eV at +3, +0.25 eV at +2, +0.04 eV at +1, +0.01 eV at 0, −0.06 eV at −1, −0.07 eV at −2, −0.11 eV at −3, −0.12 eV at −4 and −0.13 eV at −5. The results include those changes, while the structures, the relaxation that follows a capture and any other state's energy are the first cell's. Counting from the valence-band top, the first cell alone gave (+3/0) at 1.55 eV; (0/−5) at 2.38 eV. A still larger cell might move the formation energy by up to as much again, either way.", "The level (+3/0) takes more than one electron at once, but a charge between may be stable, so a negative U isn't shown. The level (0/−5) takes more than one electron at once (negative U), and there the charge −1 lies 0.03 eV higher, −2 lies 0.42 eV higher, −3 lies 0.95 eV higher and −4 lies 0.42 eV higher.", "At a charge of −5, its 6 nearest O (at first 1.89 to 2.11 Å away) move about 0.2 Å outwards. At a charge of 0, with one unpaired electron and 94% of the atoms' spin on three O, one O atom nearby moves 1.8 Å, into the empty site, and then has 2 O at 1.36 Å. At a charge of +3, with two unpaired electrons and 89% of the atoms' spin on five O, one O atom nearby moves 1.9 Å, into the empty site, and then has 2 O at 1.36 Å, while one other O atom moves 1.4 Å, and 5 atoms have between them formed 3 O–O bonds of 1.33 to 1.37 Å.", "These energies put the crystal 2 meV per atom above its competing phases of other formulas, which is within the functional's error, so it is taken as level with them, which narrows the chemical potentials' range or fixes them.", "At a charge of +1 at least one starting structure didn't settle, or rearranged the whole cell, and is left out. At a charge of −3 or above, the vacancy's holes can bond the anions around it in many ways. So further starting structures brought those anions together, or moved one towards the empty site. The most promising new structures, if any, were also relaxed in r²SCAN, and count where it finds them clearly lower. A still lower one isn't ruled out. At a charge of −5 the correction for the cell's size is 2.3 eV. It takes the charge as a point, and hasn't been tested here at so high a charge, so what rests on that state is less sure than usual. Not every starting structure settled in the search for a distortion that traps a hole at a charge of −5, so a lower state at a charge of −4 may have been missed.", "These further numbers aren't settled. At a charge of −4 the search for a trapped hole found one that is bound by 2.07 eV, but without the hole that structure relaxes in PBEsol to 0.43 eV below the counted one at −5. The distortion that traps the hole costs 1.51 eV, so that its light would peak at 1.52 eV.", "With the Fermi level at the valence-band top, Ta on Nb's site and a distant vacancy of Ta together cost 2.9 eV less by VASP, so there this vacancy may turn into such a pair. With the Fermi level at the conduction-band bottom, Li on Nb's site and a distant vacancy of Li together may cost less, so there this vacancy may turn into such a pair.", "O₂ is taken as no richer than at 1000 K and 1 bar, and all else is at 0 K. With the Fermi level near enough to the conduction-band bottom its energy is below zero, so it would form until it had pushed the Fermi level back.", "The size correction reaches 2.3 eV in the first supercell, so the energy at a charge of −4 and −5 is less sure. Each charge's spin was chosen at a k-point that splits degenerate levels, and in PBEsol unless another came close there, so a higher one may be the true one. Only the nearest neighbours are listed, so longer bonds may be left out. In such a compound of Nb and Ta, HSE06's gap may be too wide as well as too narrow, and the levels' depths err with it. The edges' error also passes into the formation energies of charged states, and of those with a shallow or localised carrier.", "Separate calculations, on this crystal or similar ones, suggest that, at a charge of +2, +1, 0, −1, −2, −3, −4 or −5, the vacancy may have a lower structure than this search found. So the values that this is estimated to change most aren't given, and others may be off by some tenths of an eV. The other values and notes are for the structures that were found, which may persist behind a barrier that wasn't calculated."]}, "run_times": {"this_property": ["Our DFT code, r²SCAN single point, 11 runs: from 5 s (10 atoms, 98 k-points) to 66 s (79 atoms, 1 k-point, spin-polarised, charged cell) on 4 vCPUs, summing to 9.2 min.", "Our DFT code, HSE06 single point with band energies (10 atoms, 4×4×4 k-mesh, bands at 6 k-points): 18 s on 16 vCPUs (AMD EPYC).", "Our DFT code, r²SCAN single point with band energies (10 atoms, 6×6×6 k-mesh, bands at 4 k-points): 12 s on 4 vCPUs (Intel Xeon Platinum 8488C).", "Our DFT code, r²SCAN DFPT Γ-point phonons, permittivity and Born charges with their ground state (10 atoms, 98 k-points, further k-points of its own for the field's response): 14 s on 16 vCPUs (AMD EPYC).", "pydefect, finite-size charge corrections, 106 runs: 1 to 8 s each on 4 vCPUs, summing to 4.8 min.", "Its runs, timed or not, include those on the perfect crystal, and any on an element, but not those behind its hull of competing phases."]}}